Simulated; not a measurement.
{"material": "amorphous In₃₈Sn₃₆Al₁₈Hf₈ oxide", "nominal_atomic_percent": {"Al": 6.62, "Hf": 2.94, "In": 13.97, "O": 63.24, "Sn": 13.24}, "how_its_cells_were_made": "The learned potential PET-MAD-S 1.6 cooled 6 melts of about 99 atoms (starting temperature 3700 to 4100 K) at 80 to 91 K/ps, with its pressure corrected to DFT's, to 45% of their starting temperature, and then to 300 K in a few ps. VASP, in r²SCAN+rVV10 without spin, then relaxed each glass's atoms and volume at 0 K. Springs kept the hot anions from pairing. So fast a quench leaves more disorder than a real glass has, and the composition may really crystallise or unmix.", "cell": "Number 1 of 6. One cell's values scatter about the glass's.", "atoms_in_the_cell": {"Al": 6, "Hf": 3, "In": 14, "O": 62, "Sn": 13}, "structure": {"method": "A learned potential's quench, last relaxed in r²SCAN+rVV10 by our DFT code.", "cubic_cell_side_angstrom": 10.704, "positions_angstrom": {"Al": [[7.66, 7.34, 9.33], [8.63, 4.83, 6.14], [5.09, 9.77, 4.4], [2.58, 1.95, 2.94], [5.68, 1.65, 3.76], [6.37, 2.25, 0.53]], "Hf": [[9.76, 1.92, 9.88], [4.75, 3.07, 8.34], [5.96, 9.43, 1.44]], "In": [[9.95, 10.0, 7.38], [10.59, 3.6, 1.71], [6.73, 7.02, 4.27], [3.07, 7.5, 5.65], [7.79, 1.77, 6.52], [3.07, 0.58, 10.25], [4.5, 0.17, 7.03], [0.5, 0.73, 4.66], [5.72, 6.02, 1.21], [1.24, 1.83, 7.51], [4.46, 4.49, 4.45], [0.67, 4.28, 4.92], [8.8, 6.78, 1.68], [1.02, 8.37, 10.27]], "O": [[2.66, 9.31, 9.25], [4.05, 9.27, 5.81], [4.01, 10.11, 0.96], [6.1, 4.62, 8.66], [10.03, 5.89, 5.9], [8.02, 9.94, 2.2], [9.17, 3.84, 4.73], [1.04, 10.66, 6.54], [7.77, 2.64, 10.1], [3.76, 6.86, 7.72], [1.58, 4.61, 0.94], [6.24, 7.41, 8.28], [0.22, 5.83, 3.21], [4.53, 4.13, 6.59], [5.65, 0.06, 2.96], [3.28, 1.52, 8.09], [4.94, 7.69, 0.22], [1.79, 7.97, 3.78], [8.79, 4.62, 1.97], [0.77, 4.58, 7.62], [9.96, 4.06, 10.14], [6.7, 9.03, 4.78], [1.21, 10.17, 0.82], [1.15, 7.5, 6.31], [10.4, 10.0, 3.31], [2.5, 5.35, 4.44], [1.08, 2.87, 3.22], [1.1, 6.42, 9.48], [4.86, 6.5, 5.23], [10.31, 8.39, 8.6], [6.52, 0.45, 0.32], [2.73, 2.04, 1.2], [7.36, 8.77, 10.27], [7.86, 10.41, 7.45], [6.66, 2.77, 4.84], [2.25, 7.64, 1.21], [5.21, 9.98, 8.77], [8.79, 6.23, 8.39], [6.77, 2.28, 2.31], [6.1, 1.69, 7.84], [9.83, 1.44, 7.91], [8.41, 3.67, 7.42], [8.84, 7.49, 3.67], [7.62, 6.06, 10.63], [3.29, 4.22, 9.52], [6.27, 5.14, 3.33], [5.71, 4.03, 0.69], [4.38, 8.64, 3.12], [9.57, 8.85, 5.65], [4.14, 2.64, 3.48], [2.34, 0.3, 3.48], [7.2, 5.79, 5.96], [9.99, 1.64, 1.2], [10.04, 8.2, 0.9], [5.26, 0.69, 5.23], [4.75, 2.13, 10.27], [3.85, 5.26, 2.07], [1.13, 2.29, 9.6], [9.21, 10.68, 10.08], [6.77, 7.55, 2.14], [1.31, 2.48, 5.62], [8.94, 0.84, 5.0]], "Sn": [[4.36, 8.18, 9.11], [8.05, 4.49, 9.29], [9.85, 10.23, 1.33], [0.07, 6.58, 7.75], [5.52, 5.91, 7.13], [7.15, 10.49, 9.27], [7.68, 3.7, 3.37], [2.64, 9.36, 2.28], [1.27, 4.43, 9.56], [10.65, 7.48, 4.62], [3.72, 3.68, 0.71], [8.48, 9.74, 4.16], [2.08, 6.15, 2.51]]}}, "density": {"method": "The volume that VASP's r²SCAN+rVV10 gave after the learned potential's quench.", "known_error": "It was 4% from the measured density (root mean square) in 45 oxide glasses and dense films.", "g_per_cm3": 6.55}, "thermal_conductivity": {"method": "Calculated by the harmonic theory of Allen and Feldman, in r²SCAN+rVV10 without spin, by our plane-wave PAW DFT code. That relaxed the cell's atoms again at its volume, to 0.003 eV/Å, and found its force constants by perturbation theory, at 500 eV and Γ. They were interpolated to 4×4×4 wavevectors, with the long-ranged forces of the Born charges. A mode's diffusivity sums its couplings to the others by the heat flux, and we gave that sum's delta function a Gaussian's standard deviation of 1.2 meV, which is four spacings of the lower half of the modes. The modes have Bose–Einstein statistics, and the structure is frozen at every temperature. Anharmonicity, the long free paths of sound waves, any electrons' heat and a film's interfaces are left out.", "known_error": "It usually reads low, and it failed its check on films. For about 55 bulk oxide glasses at room temperature, it gave a median 0.8 of the measured value, and 0.65 to 1.1 for eight in ten. About a quarter of those were measured as diffusivities, which we multiplied by our own heat capacities. For 19 oxide and nitride films the median was 0.8 too, but that range was 0.5 to 1.6, and it predicted the changes between one laboratory's films no better than assuming none. In–Zn and In–Ga–Zn oxides read 0.45 to 0.75, and no oxide of Hf or Zr could be checked. Other temperatures are nearly unchecked, and the cold values can be much lower still, as Si₃N₄'s was at 100 K.", "cautions": ["Some of these results are doubtful; see the notes after them."], "at_300_k_w_per_m_k": 0.788, "along_x_y_and_z_at_300_k_w_per_m_k": [0.769, 0.792, 0.803], "by_temperature_w_per_m_k": {"100 K": 0.415, "150 K": 0.559, "200 K": 0.662, "250 K": 0.736, "300 K": 0.788, "400 K": 0.853, "500 K": 0.888, "600 K": 0.909}, "notes_on_the_results": {"cautions": ["In this cell, some interpolated modes away from Γ are imaginary, and are left out."]}}, "dielectric_response": {"method": "Perturbation theory in r²SCAN+rVV10 by our DFT code, on a shifted 2×2×2 mesh, with the ions' part from the harmonic modes at Γ. One soft mode can dominate that part in a cell.", "known_error": "These weren't themselves checked against measurements. In 356 oxide cells both constants were a median 2% above those of a method in VASP, whose static constant erred by about 25% against measured oxides. That one was 1.6 to 1.8 times too high for five of nine films with much La or Zr, and only 0.4 to 0.6 of the four highest measured constants, those of Nb₂O₅, SrTa₂O₆, LaLuO₃ and a bismuth borate.", "electronic_dielectric_constant": 4.11, "static_dielectric_constant": 15.9, "mean_born_charges_e": {"Al": 2.89, "Hf": 4.96, "In": 3.36, "O": -2.11, "Sn": 3.98}}, "run_times": ["r²SCAN+rVV10 relaxation, perturbation theory with a field and Allen–Feldman sums in our DFT code (98 atoms): 610 s on 16 vCPUs (AMD EPYC)."]}